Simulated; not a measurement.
{"material": "amorphous As₃₃Ga₁₂Se₃₁Te₂₄", "nominal_atomic_percent": {"As": 33.0, "Ga": 12.0, "Se": 31.0, "Te": 24.0}, "how_its_cells_were_made": "A learned potential (a NEP) cooled 6 melts of about 100 atoms (starting temperature 1200 K) at 0.7 K/ps, under 0.3 GPa, and another, PET-MAD, annealed them. VASP, in r²SCAN+rVV10 without spin, then relaxed each glass's atoms and volume at 0 K. The melts were cooled under a load, which was chosen to bring six trial glasses near their measured densities. So fast a quench leaves more disorder than a real glass has, and the composition may really crystallise or unmix.", "cell": "Number 5 of 6. One cell's values scatter about the glass's.", "atoms_in_the_cell": {"As": 32, "Ga": 12, "Se": 30, "Te": 23}, "structure": {"method": "A learned potential's quench, last relaxed in r²SCAN+rVV10 by our DFT code.", "cubic_cell_side_angstrom": 14.113, "positions_angstrom": {"As": [[5.99, 6.22, 0.94], [10.91, 11.79, 6.36], [9.68, 9.12, 12.01], [13.5, 10.54, 2.28], [8.43, 6.18, 8.95], [8.04, 0.89, 0.14], [11.1, 9.17, 14.09], [11.26, 2.8, 4.45], [2.88, 11.09, 9.8], [12.6, 2.75, 14.09], [2.79, 6.98, 1.68], [7.09, 12.18, 7.26], [7.86, 12.58, 0.7], [6.76, 3.93, 0.35], [9.49, 0.79, 12.27], [13.97, 7.83, 11.75], [3.91, 6.46, 13.62], [2.44, 0.45, 10.79], [11.87, 13.69, 4.98], [13.39, 5.62, 2.93], [4.42, 1.83, 10.05], [1.06, 5.54, 4.66], [0.34, 7.3, 1.42], [0.79, 8.02, 4.74], [0.27, 6.01, 13.43], [5.94, 1.45, 12.01], [6.83, 3.82, 11.98], [2.87, 4.91, 3.06], [10.68, 11.61, 14.06], [0.41, 2.15, 10.74], [0.21, 11.61, 12.26], [11.9, 4.62, 6.14]], "Ga": [[4.8, 1.23, 2.08], [4.22, 4.05, 6.25], [6.28, 9.54, 14.1], [1.12, 6.26, 8.37], [2.34, 12.57, 3.4], [5.39, 9.12, 8.34], [5.93, 11.96, 3.31], [4.63, 5.24, 9.27], [8.34, 0.61, 3.79], [3.53, 9.17, 2.67], [4.86, 0.62, 5.65], [13.63, 13.48, 8.3]], "Se": [[1.77, 6.8, 10.63], [0.34, 3.99, 8.05], [3.47, 3.89, 10.89], [6.24, 1.84, 3.95], [2.97, 2.07, 6.03], [3.03, 8.94, 5.0], [0.68, 2.51, 13.11], [4.91, 5.29, 4.26], [5.43, 13.12, 1.23], [8.15, 12.37, 4.09], [10.66, 7.24, 10.95], [13.34, 0.8, 6.38], [2.47, 11.0, 1.59], [5.94, 9.61, 2.49], [12.54, 12.5, 1.19], [7.69, 0.31, 10.78], [9.77, 1.28, 5.67], [6.3, 0.32, 7.53], [7.24, 11.37, 12.86], [0.61, 9.47, 13.38], [9.69, 1.27, 1.86], [6.25, 11.13, 9.29], [7.61, 7.5, 13.85], [3.01, 9.38, 8.18], [4.23, 12.38, 5.01], [3.35, 6.09, 7.39], [12.69, 11.32, 7.88], [4.55, 3.03, 0.52], [0.55, 10.57, 10.11], [5.98, 3.67, 7.97]], "Te": [[9.62, 4.34, 3.07], [11.62, 9.25, 3.74], [8.54, 9.36, 5.94], [13.74, 7.98, 7.08], [9.52, 8.48, 1.97], [12.74, 0.26, 10.6], [2.28, 13.38, 8.4], [10.11, 6.33, 5.06], [11.9, 5.24, 13.5], [13.99, 3.19, 2.18], [9.46, 12.8, 8.25], [9.71, 8.4, 8.48], [12.77, 4.41, 9.91], [11.23, 11.3, 11.48], [6.06, 8.22, 5.91], [9.4, 3.42, 11.84], [2.28, 0.79, 2.39], [2.75, 12.78, 12.67], [10.55, 3.81, 8.25], [0.03, 11.76, 4.52], [7.84, 5.2, 6.5], [6.16, 7.23, 10.1], [4.1, 8.93, 12.83]]}}, "density": {"method": "The volume that VASP's r²SCAN+rVV10 gave after the learned potential's quench.", "known_error": "It was about 4% under the measured density in 32 chalcogenide glasses and films.", "g_per_cm3": 5.04}, "thermal_conductivity": {"method": "Calculated by the harmonic theory of Allen and Feldman, in r²SCAN+rVV10 without spin, by our plane-wave PAW DFT code. That relaxed the cell's atoms again at its volume, to 0.003 eV/Å, and found its force constants by perturbation theory, at 420 eV and Γ. They were interpolated to 4×4×4 wavevectors. The long-ranged forces of the Born charges are left out in this cell, where the filled and empty levels at that k-point, which may be a defect's, lie within 0.5 eV, and the levels there are smeared by 0.05 eV. A mode's diffusivity sums its couplings to the others by the heat flux, and we gave that sum's delta function a Gaussian's standard deviation of 0.38 meV, which is four spacings of the lower half of the modes. The modes have Bose–Einstein statistics, and the structure is frozen at every temperature. Anharmonicity, the long free paths of sound waves, any electrons' heat and a film's interfaces are left out.", "known_error": "It usually reads low, and it failed its check on changes. For about 35 chalcogenide glasses and films at room temperature, it gave a median of about 0.75 of the measured value, and 0.6 to 1.15 for eight in ten. Most bulk selenides read about 0.7, as did Ge₂Sb₂Te₅, the best-measured film, while one laboratory's films and two Te-rich glasses mostly read high. It followed the changes among bulk Ge–Ga–Se glasses, but among like tellurides it did worse than assuming none. Other temperatures are unchecked, and many such glasses soften or crystallise below 600 K.", "at_300_k_w_per_m_k": 0.159, "along_x_y_and_z_at_300_k_w_per_m_k": [0.151, 0.171, 0.156], "by_temperature_w_per_m_k": {"100 K": 0.145, "150 K": 0.153, "200 K": 0.157, "250 K": 0.158, "300 K": 0.159, "400 K": 0.16, "500 K": 0.161, "600 K": 0.161}}, "run_times": ["r²SCAN+rVV10 relaxation, perturbation theory and Allen–Feldman sums in our DFT code (97 atoms): 3,380 s on 16 vCPUs (AMD EPYC)."]}